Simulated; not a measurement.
{"formula": "Ni3Al", "space_group": "Pm-3m", "property": "relaxed structure and ground state", "method": {"name": "HSEsol", "program": "dft", "in_general": "The crystal is relaxed with density functional theory in a plane-wave PAW code, using HSEsol, a hybrid of PBEsol with a quarter of exact exchange at short range, with spin. DFT starts from a learned potential's guess (PET-MAD or PET-OMat) where that lies near the starting structure, and from the starting structure too where the guess goes far. A few collinear magnetic orders are tried wherever a moment survives, and the relaxation keeps the starting symmetry unless such an order lowers it. All this is at 0 K, for perfectly ordered crystals, without zero-point energy, spin–orbit coupling, a Hubbard U or long-range dispersion forces. Here r²SCAN relaxes each crystal first and searches its magnetic orders. HSEsol then relaxes it again on a coarser k-mesh, and its energy is corrected to the usual mesh by the change that r²SCAN shows between the two. In HSE06, where we tested it, that leaves an error of about 2 meV per atom in an insulator, and up to 20 in a metal. Where both functionals give a crystal no moments and a gap of over 0.15 eV, and r²SCAN shows that the coarser mesh displaces its structure, that is corrected in the same way.", "caveats": ["Elemental Ni's magnetic order and energy are in doubt, since its d orbitals have several states. In our tests in HSE06, a ferromagnet of lower symmetry lay 0.05 eV per atom below the cubic one that was compared.", "In a magnetic alloy or element, HSEsol has several states of the d orbitals, and one of lower symmetry may lie below this one. In our tests in HSE06 one did in four of eight such metals, by 0.04 to 0.21 eV per atom.", "HSEsol keeps HSE06's screening length, which HSE06's authors chose partly by its agreement with 13 solids' measured band gaps."]}, "notes": ["In a magnetic alloy or element, HSEsol has several states of the d orbitals, and one of lower symmetry may lie below this one. In our tests in HSE06 one did in four of eight such metals, by 0.04 to 0.21 eV per atom.", "HSEsol began from r²SCAN's result, and ran on a coarser k-mesh. Its energy is corrected to the usual mesh by the change that r²SCAN shows between the two, which in a metal leaves it uncertain by 5 to 20 meV per atom.", "Elemental Ni's magnetic order and energy are in doubt, since its d orbitals have several states. In our tests in HSE06, a ferromagnet of lower symmetry lay 0.05 eV per atom below the cubic one that was compared."], "values": {"volume_Å3_per_atom": 10.78, "density_g_per_cm3": 7.82, "formation_energy_eV_per_atom": -0.494, "band_gap_eV": 0.0, "magnetic_order": "ferromagnetic", "net_spin_moment_μB_per_formula_unit": 1.23, "largest_atomic_spin_moment_μB": 0.55}, "structure": {"cell": {"a": 3.507}, "sites": [["Ni", "3c", 0, 0.5, 0.5], ["Al", "1a", 0, 0, 0]], "relaxed_in": "HSEsol", "starting_structure": "a calculated one from the Materials Project", "before_relaxation": {"space_group": "Pm-3m", "cell": {"a": 3.523}, "sites": [["Ni", "3c", 0, 0.5, 0.5], ["Al", "1a", 0, 0, 0]]}}, "notes_on_the_results": {"notes": ["Relaxed Ni₃Al: space group Pm-3m, 4 atoms in the primitive cell, 10.78 Å³ per atom, 7.82 g/cm³", "Neighbours: Ni has 8 Ni at 2.48 Å and 4 Al at 2.48 Å [cuboctahedron]. Al has 12 Ni at 2.48 Å [cuboctahedron]. The shortest Al–Al distance is 3.51 Å.", "Formation energy: −0.494 eV per atom, from ferromagnetic fcc Ni (space group Fm-3m) and fcc Al (space group Fm-3m).", "Magnetism: ferromagnetic, with a net moment of 1.23 μB per formula unit (μ₀M = 0.333 T). The moments within atomic spheres, whose radii are about 0.4 of each atom's shortest bond and so grow with it, are Ni 0.55, Al −0.07 μB. This order is the lowest that a search in r²SCAN found from eight collinear starts. In r²SCAN itself, the state without moments lies 27 meV per Ni above parallel spins.", "r²SCAN had relaxed the crystal to 10.96 Å³ per atom.", "Band gap (HSEsol): none, so it is a metal."]}, "run_times": {"this_calculation": ["r²SCAN single point, 14 runs: from 4 s (4 atoms, 256 k-points, spin-polarised) to 2.6 min (8 atoms, 432 k-points, spin-polarised, light settings) on 4 vCPUs, summing to 6.7 min.", "r²SCAN single point (16 atoms, 256 k-points, spin-polarised, light settings): 8 s on 16 vCPUs (Intel Xeon).", "r²SCAN relaxation, 2 runs (4 atoms, 4 steps): 14 s (864 k-points, spin-polarised) and 21 s (4,394 k-points) on 4 vCPUs (Intel Xeon).", "r²SCAN relaxation (4 atoms, 4,394 k-points, spin-polarised, 3 steps): 27 s on 16 vCPUs (Intel Xeon).", "HSEsol single point, 3 runs (4 atoms, 500 k-points): from 21 s to 70 s (spin-polarised) on 16 vCPUs (Intel Xeon), summing to 2.1 min.", "HSEsol relaxation (4 atoms, 500 k-points, spin-polarised, 4 steps): 2.1 min on 16 vCPUs (Intel Xeon).", "Together these used 1.8 vCPU-hours."]}}